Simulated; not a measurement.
{"formula": "C13H11ClCuN3", "space_group": "Cmc2_1", "property": "point defect", "of": {"defect": "Br on Cl's site"}, "method": {"name": "DD-RSH-CAM supercell at one k-point, with the atoms held where r²SCAN+rVV10 left them after a search in PBEsol, and corrected for its size", "program": "VASP 6.6.1, with our DFT code for the band gap and the permittivities, and pydefect 0.10.1 for the correction"}, "notes": ["Charges from +2 to −2 were calculated, in a supercell of 116 atoms whose images lie 11.5 Å apart. There, at one mean-value k-point, away from Γ, VASP relaxed 15 defect structures with PBEsol, and then, with r²SCAN+rVV10, the best at each charge that the defect held. A relaxation stops, often at its first step in the second functional, once it is predicted to gain under 4 meV more in the first or 8 meV in the second, and that gain is counted. One that runs out of steps may have up to 50 meV left. The size correction (after Kumagai and Oba) uses a static permittivity of 3.7 to 7.7 by axis.", "An electron that might trap itself beside it wasn't sought. Only the nearest neighbours are listed, so longer bonds may be left out.", "The remaining notes are on the crystal's structure and ground state.", "r²SCAN binds monovalent Cu in halides too weakly against divalent Cu and the metal, by 0.3 to 0.5 eV for each Cu atom in our tests against measurement. So it makes the real CuCl, CuBr and CuI unstable, and halides with less Cu too stable.", "r²SCAN+rVV10 puts Cu's and Ag's filled d levels too high, so such a compound's gap is typically 0.6 to 1.1 eV too narrow, and can close."], "values": {"host_band_gap_eV": 3.53, "stable_charges": [0], "transition_levels": []}, "structure": {"cell": {"a": 13.833, "b": 11.519, "c": 7.121}, "sites": [["Cu", "4a", 0, 0.1105, 0.0022], ["C", "4a", 0, 0.4906, 0.2332], ["C", "8b", 0.0852, 0.3202, 0.1176], ["C", "8b", 0.0874, 0.4351, 0.196], ["C", "8b", 0.1724, 0.263, 0.0785], ["C", "8b", 0.1789, 0.4867, 0.2321], ["C", "8b", 0.2371, 0.0699, 0.6915], ["C", "8b", 0.2392, 0.1837, 0.6115], ["N", "4a", 0, 0.2661, 0.0797], ["N", "8b", 0.1537, 0.2384, 0.5751], ["H", "4a", 0, 0.4219, 0.7903], ["H", "8b", 0.0964, 0.1861, 0.5489], ["H", "8b", 0.157, 0.3093, 0.4917], ["H", "8b", 0.1699, 0.1766, 0.0172], ["H", "8b", 0.1676, 0.0297, 0.7197], ["H", "8b", 0.1805, 0.4268, 0.7925], ["Cl", "4a", 0, 0.054, 0.3749]], "relaxed_in": "r²SCAN+rVV10", "starting_structure": "a measured one from the Crystallography Open Database"}, "ground_state": {"method": "r²SCAN+rVV10", "program": "our DFT code", "energy_above_hull_meV_per_atom": 166, "magnetic_order": "none"}, "notes_on_the_results": {"notes": ["VASP then ran DD-RSH-CAM on one of the defect's structures and on the perfect cell, with the atoms held. Those are the states that were stable in r²SCAN or might become so, and the hybrid hasn't tested any other charge. The valence-band top is the perfect cell's highest level, moved by r²SCAN's step from its k-point to the true top, and the gap of 3.5 eV is DD-RSH-CAM's by our DFT code. DD-RSH-CAM's share of exact exchange falls from 100% at short range to 26% at long range, which is the inverse of the crystal's electronic permittivity, and is half way between at 0.4 Å. In our tests DD-RSH-CAM gives Cu₂O its measured gap, but makes those of CuCl, CuBr and CuI 0.5 to 0.8 eV too wide.", "The defect is neutral at every Fermi level, with no level found in the gap. No positive state was found to be stable in the gap. No negative state was found to be stable in the gap.", "Counting from the valence-band top, the study from r²SCAN+rVV10's energies, in HSE06's gap of 2.5 eV, has no level in the gap.", "At a charge of 0, it has 1 Cu at 2.23 Å and 2 H at 2.42 Å, where Cl had 1 Cu at 2.10 Å and 2 H at 2.37 Å.", "The remaining notes are on the crystal's structure and ground state.", "Its volume ends 5% smaller than in the measured structure from which it began. The calculation leaves out thermal and zero-point expansion."], "on_the_method": {"known_error": "This sort of defect wasn't checked systematically, but donors' levels deeper than 0.1 eV were 0.4 eV from measured ones on average, and anion vacancies' 0.2 eV."}}, "run_times": {"this_property": ["Our DFT code, r²SCAN DFPT permittivity and Born charges with their ground state (58 atoms, 32 k-points, further k-points of its own for the field's response): 1.8 min on 16 vCPUs (Intel Xeon).", "Our DFT code, RPA@r²SCAN dielectric matrix at one q-point with its ground state (58 atoms, 2 k-points, 2,367 empty bands, 100 eV screening cutoff): 4.7 min on 16 vCPUs (Intel Xeon).", "Our DFT code, DD-RSH-CAM single point (58 atoms, 16 k-points): 2.1 min on 32 vCPUs (Intel Xeon).", "Our DFT code, DD-RSH-CAM's screened stand-in single point with band energies (58 atoms, 16 k-points, bands at 2 k-points): 3.3 min on 32 vCPUs (Intel Xeon).", "Our DFT code, r²SCAN single point (58 atoms, 16 k-points): 22 s on 4 vCPUs (AMD EPYC).", "Our DFT code, r²SCAN single point (58 atoms, 64 k-points): 21 s on 16 vCPUs (AMD EPYC).", "Our DFT code, r²SCAN single point with band energies, 2 runs (58 atoms, 16 k-points): 21 s (bands at 23 k-points) and 37 s (bands at 47 k-points) on 16 vCPUs (AMD EPYC).", "Our DFT code, HSE06 single point with band energies (58 atoms, 36 k-points, bands at 3 k-points): 4.4 min on 32 vCPUs (Intel Xeon).", "Our DFT code, r²SCAN single point with band energies (58 atoms, 36 k-points, bands at 4 k-points): 17 s on 16 vCPUs (Intel Xeon).", "Our DFT code, r²SCAN DFPT Γ-point phonons, permittivity and Born charges with their ground state (58 atoms, 32 k-points, further k-points of its own for the field's response): 3.2 min on 16 vCPUs (Intel Xeon).", "pydefect, finite-size charge corrections, 12 runs: 1 to 3 s each on 4 vCPUs (AMD EPYC), summing to 27 s.", "Its runs, timed or not, include those on the perfect crystal, and the semilocal search for the defect's structures."]}}